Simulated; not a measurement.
{"layers_of": "PF3", "formula": "PF3", "series": "Only the coverage changes.", "face": "CoSi(100)", "about": "Part of a network of reactions for the thermal atomic layer deposition of CoSi on itself. The slab was cut from the crystal at rev-vdW-DF2's lattice (a = 4.419 Å), and is 7.5 Å thick, with its lowest 50% of atoms held and Co and Si outermost. In rev-vdW-DF2 it had the lowest surface energy, by only 1 to 3%, of 29 endings of 6 low-index faces that aren't polar, each in its smallest cell, at chemical potentials midway between those of the film's equilibria with its two neighbouring solids. In rev-vdW-DF2's tests of this slab with Cl, CO and an adatom, a finer k-mesh than the energies' moved an energy of adsorption by up to 0.008 eV (0.5%), a wider cell (where the site was the same) by 0.005 eV (0.3%), and more held layers by 0.01 eV (0.7%), where the percentages are of those energies' mean size. The clean slab has no moment in rev-vdW-DF2, but r²SCAN+rVV10 has a magnetic state that is 20 meV an atom lower, which isn't used.", "method": "Plane-wave PAW DFT in our DFT code. rev-vdW-DF2 made the structures and vibrations, from starts that learned potentials proposed, and r²SCAN+rVV10, optB88-vdW and RPBE are single points on those structures. optB88-vdW is close kin to rev-vdW-DF2, so their agreement shows little. RPBE has no dispersion, so it binds large fragments too weakly, to the slab and to each other. A star marks what is adsorbed. Energies are electronic, with no zero-point energy unless they say so. PET-MAD ran with D3 dispersion. The slab is Co48Si48, with its lowest 48 atoms held, in a cell of 1.17 nm² by 25 Å, with a dipole correction. Its k-mesh is 2×2 shifted for structures and 3×3 for energies, which are extrapolated from a Gaussian smearing of 0.2 eV. Each energy had a search for lower electronic states. rev-vdW-DF2's also tested for a magnet, and the other methods have spin only where it found one. Each layer is the lowest that was found with every copy whole and touching the slab, and with no atom of the slab over about 1.8 Å from its site. It has to repeat with the cell, so an order that doesn't fit is missed. Copies may not come within bonding distance, of about 1.25 single bonds, except by metal, Si or B atoms, or as bare P. Nothing here tests a layer against breaking up, or against a compound of the film.", "known_errors": ["Against 9 binding energies of H, O and small molecules on Ru, Rh and Ir, derived from measurements, the mean absolute error was 0.33 eV (29% of the mean size) in rev-vdW-DF2, 0.49 (43%) in r²SCAN+rVV10, 0.33 (29%) in optB88-vdW and 0.29 (25%) in RPBE. In rev-vdW-DF2, all of them were too strong. RPBE's error is mostly that of NH₃ and two alkanes, which it binds too weakly or not at all. In rev-vdW-DF2, 7 differences between them of over 0.2 eV (0.61 on average) were 25% off, and 100% had the right sign. So rev-vdW-DF2 missed our pass mark (0.2 eV and 25%, with differences under 50% off and 85% right in sign). Trends between faces are barely tested. No measured case had a halogen, a precursor or a large ligand, or was on Mo or a compound.", "Against the 7 densest layers seen in vacuum on Ru and Rh, the mean absolute error was 0.10 of a layer (17% of the mean size) in rev-vdW-DF2, 0.14 (23%) in r²SCAN+rVV10, 0.10 (17%) in optB88-vdW and 0.08 (14%) in RPBE. Ours end where one more molecule binds by under 30 kT, partly at assumed temperatures, and Cl's and Br's were 56% and 31% too dense in rev-vdW-DF2, though slow sticking may limit the measured ones. Against 2 measured falls of binding with coverage on Ru, the mean absolute error was 0.18 eV (41% of the mean size) in rev-vdW-DF2, 0.15 (34%) in r²SCAN+rVV10, 0.18 (40%) in optB88-vdW and 0.07 (16%) in RPBE. So rev-vdW-DF2 met our pass mark (20% in the layers, and 0.2 eV and 50% in the falls). No measured case was of a large ligand, or on Mo or a compound.", "For 42 random fragments and faces, a search twice as long from another seed differed by 0.010 eV a copy on average over 216 counts (4% of their mean change with coverage), and 0.24 at worst, where no atom of the slab had moved by over 0.8 Å. Where one had, it was 0.037 eV a copy on average over 69 counts (11% of their mean change with coverage), and 0.23 at worst.", "In 54 random cases with no spin in the narrower cells, VASP's r²SCAN+rVV10 gave the changes in a copy's mean energy with coverage within 0.011 eV of this program's on average (2.4% of their mean size), and 0.05 eV at worst."], "search": "At each count the learned potential PET-MAD began 64 to 96 relaxations, of ordered and random arrangements and of changes to the lowest. Another learned potential also ranked the lowest, with short anneals. DFT relaxed up to 4 of each count, and a lower one may exist.", "reaction": "PF3(g) → PF3*", "how_to_read": "A further copy's energy is the mean for those added since the row before. Structures have z from the clean slab's highest atom. Only the last listed copy vibrates, with everything else still, and it needn't be a typical one.", "clean_face_in_rev-vdW-DF2": {"sides_Å": [[12.5, 0.0], [-3.12, 9.37]], "repeats_of_its_smallest_cell": 6, "work_function_eV": 4.79, "highest_atoms_Å": "Si 7.82 3.70 -2.17; Si 10.94 0.57 -2.17; Si 1.57 3.70 -2.17; Si 4.69 0.57 -2.17; Si 4.69 6.82 -2.17; Si -1.56 6.82 -2.17; Co 5.61 4.66 -2.16; Co 8.74 1.54 -2.16; Co -0.64 4.66 -2.16; Co 2.48 1.54 -2.16; Co 2.48 7.79 -2.16; Co 8.73 7.79 -2.16; Co 4.73 2.49 -0.87; Co 4.74 8.74 -0.87; Co 10.98 2.49 -0.86; Co -1.52 8.74 -0.87; Co 1.61 5.62 -0.87; Co 7.86 5.61 -0.87; Si 6.86 1.55 -0.64; Si 6.86 7.79 -0.64; Si 0.61 1.55 -0.64; Si 0.61 7.80 -0.64; Si 3.73 4.67 -0.64; Si 9.98 4.67 -0.64; Si 6.35 4.07 0.00; Si 9.47 0.95 0.00; Si 0.10 4.08 0.00; Si 3.22 0.95 0.00; Si 3.22 7.20 0.00; Si 9.47 7.20 0.00; Co 8.46 3.07 -0.07; Co 8.46 9.32 -0.07; Co 2.21 3.08 -0.07; Co 2.21 9.33 -0.07; Co 5.34 6.20 -0.07; Co -0.91 6.20 -0.07"}, "layers": [{"copies": 1, "per_nm²": 0.9, "each_further_copy_eV": {"rev-vdW-DF2": -1.85, "r²SCAN+rVV10": -2.22, "optB88-vdW": -1.84, "RPBE": -1.29, "range": "0.93 eV, 52% of their mean size (0.38 eV without RPBE)", "signs": "agree"}, "in_rev-vdW-DF2": {"copies_by_their_bonds": {"P to 1 Co": 1}, "bonds_to_the_slab_Å": {"P–Co": "2.06"}, "mean_bader_charge_e": -0.08, "work_function_eV": 5.06, "largest_move_of_a_slab_atom_Å": 0.14, "the_last_copy's_wavenumbers_cm-1": "30 38 49 197 199 201 350 354 489 806 810 813", "structure_Å": "F 8.34 10.82 2.81; P 8.61 9.42 2.11; F 7.66 8.55 3.02; F 9.97 9.09 2.86"}}, {"copies": 2, "per_nm²": 1.7, "each_further_copy_eV": {"rev-vdW-DF2": -1.85, "r²SCAN+rVV10": -2.24, "optB88-vdW": -1.85, "RPBE": -1.24, "range": "1.00 eV, 56% of their mean size (0.39 eV without RPBE)", "signs": "agree"}, "mean_of_all_copies_eV": {"rev-vdW-DF2": -1.85, "r²SCAN+rVV10": -2.23, "optB88-vdW": -1.85, "RPBE": -1.27}, "in_rev-vdW-DF2": {"copies_by_their_bonds": {"P to 1 Co": 2}, "bonds_to_the_slab_Å": {"P–Co": "2.06"}, "to_the_nearest_other_copy_Å": "2.99", "mean_bader_charge_e": -0.06, "work_function_eV": 5.25, "largest_move_of_a_slab_atom_Å": 0.15, "the_last_copy's_wavenumbers_cm-1": "32 48 52 196 198 202 350 355 489 808 811 820", "structure_Å": "F 8.16 10.66 2.89; P 8.51 9.31 2.13; F 7.53 8.37 2.94; F 9.84 8.97 2.93; F 3.85 2.96 2.79; P 2.45 3.24 2.11; F 1.55 2.40 3.09; F 2.19 4.66 2.77"}}, {"copies": 3, "per_nm²": 2.6, "each_further_copy_eV": {"rev-vdW-DF2": -1.89, "r²SCAN+rVV10": -2.31, "optB88-vdW": -1.92, "RPBE": -1.17, "range": "1.14 eV, 63% of their mean size (0.42 eV without RPBE)", "signs": "agree"}, "mean_of_all_copies_eV": {"rev-vdW-DF2": -1.87, "r²SCAN+rVV10": -2.26, "optB88-vdW": -1.87, "RPBE": -1.24}, "in_rev-vdW-DF2": {"copies_by_their_bonds": {"P to 1 Co": 3}, "bonds_to_the_slab_Å": {"P–Co": "2.06 to 2.07"}, "to_the_nearest_other_copy_Å": "2.89 to 2.93", "mean_bader_charge_e": -0.05, "work_function_eV": 5.36, "largest_move_of_a_slab_atom_Å": 0.17, "structure_Å": "F 3.91 2.74 2.75; P 2.56 3.25 2.10; F 1.56 2.60 3.14; F 2.59 4.71 2.72; F 10.81 -0.94 3.02; P 11.69 0.03 2.13; F 11.27 1.38 2.82; F 13.06 -0.17 2.88; F -0.26 5.00 3.00; P -0.87 6.19 2.15; F -2.24 6.29 2.93; F -0.11 7.37 2.88"}}, {"copies": 4, "per_nm²": 3.4, "each_further_copy_eV": {"rev-vdW-DF2": -1.86, "r²SCAN+rVV10": -2.27, "optB88-vdW": -1.89, "RPBE": -1.13, "range": "1.14 eV, 64% of their mean size (0.41 eV without RPBE)", "signs": "agree"}, "mean_of_all_copies_eV": {"rev-vdW-DF2": -1.86, "r²SCAN+rVV10": -2.26, "optB88-vdW": -1.88, "RPBE": -1.21}, "in_rev-vdW-DF2": {"copies_by_their_bonds": {"P to 1 Co": 4}, "bonds_to_the_slab_Å": {"P–Co": "2.06 to 2.07"}, "to_the_nearest_other_copy_Å": "2.74 to 2.86", "mean_bader_charge_e": -0.04, "work_function_eV": 5.47, "largest_move_of_a_slab_atom_Å": 0.17, "structure_Å": "F 8.16 10.64 2.89; P 8.63 9.34 2.13; F 7.85 8.29 3.02; F 10.05 9.21 2.82; F 3.90 2.66 2.75; P 2.57 3.24 2.10; F 1.55 2.64 3.15; F 2.68 4.69 2.71; F 7.50 4.13 2.87; P 8.48 3.12 2.15; F 9.80 3.56 2.90; F 8.14 1.85 3.02; F -0.13 5.12 3.01; P -0.78 6.27 2.14; F -2.12 6.40 2.98; F 0.00 7.48 2.79"}}, {"copies": 5, "per_nm²": 4.3, "each_further_copy_eV": {"rev-vdW-DF2": -1.79, "r²SCAN+rVV10": -2.25, "optB88-vdW": -1.84, "RPBE": -0.87, "range": "1.38 eV, 82% of their mean size (0.46 eV without RPBE)", "signs": "agree"}, "mean_of_all_copies_eV": {"rev-vdW-DF2": -1.85, "r²SCAN+rVV10": -2.26, "optB88-vdW": -1.87, "RPBE": -1.14}, "in_rev-vdW-DF2": {"copies_by_their_bonds": {"P to 1 Co": 5}, "bonds_to_the_slab_Å": {"P–Co": "2.07"}, "to_the_nearest_other_copy_Å": "2.71 to 2.93", "mean_bader_charge_e": -0.04, "work_function_eV": 5.52, "largest_move_of_a_slab_atom_Å": 0.19, "the_last_copy's_wavenumbers_cm-1": "58 77 104 193 201 205 354 361 490 803 820 838", "structure_Å": "F 7.08 9.55 2.91; P 8.42 9.18 2.16; F 8.69 7.82 2.94; F 9.39 10.09 3.00; F 2.75 1.86 3.02; P 2.33 3.11 2.15; F 1.02 3.48 2.97; F 3.30 4.16 2.83; F 8.48 4.69 2.73; P 8.81 3.28 2.11; F 10.28 3.12 2.65; F 8.10 2.41 3.21; F 0.84 6.29 2.70; P -0.61 6.47 2.10; F -1.40 5.69 3.22; F -0.89 7.93 2.65; F 5.56 1.66 2.65; P 5.66 0.18 2.10; F 4.77 -0.50 3.21; F 7.07 -0.19 2.72"}}, {"copies": 6, "per_nm²": 5.1, "each_further_copy_eV": {"rev-vdW-DF2": -1.78, "r²SCAN+rVV10": -2.28, "optB88-vdW": -1.84, "RPBE": -0.76, "range": "1.52 eV, 91% of their mean size (0.50 eV without RPBE)", "signs": "agree"}, "mean_of_all_copies_eV": {"rev-vdW-DF2": -1.84, "r²SCAN+rVV10": -2.26, "optB88-vdW": -1.86, "RPBE": -1.08}, "in_rev-vdW-DF2": {"copies_by_their_bonds": {"P to 1 Co": 6}, "bonds_to_the_slab_Å": {"P–Co": "2.07"}, "to_the_nearest_other_copy_Å": "2.66 to 2.79", "mean_bader_charge_e": -0.03, "work_function_eV": 5.56, "largest_move_of_a_slab_atom_Å": 0.19, "the_last_copy's_wavenumbers_cm-1": "58 89 104 193 201 206 357 360 489 803 816 842", "structure_Å": "F 4.09 6.55 2.97; P 5.39 6.15 2.16; F 6.37 7.13 2.90; F 5.77 4.86 2.99; F 8.61 4.82 2.64; P 8.83 3.35 2.10; F 10.29 3.13 2.65; F 8.06 2.59 3.24; F -1.31 5.72 3.24; P -0.54 6.48 2.10; F -0.76 7.95 2.64; F 0.92 6.26 2.65; F 0.95 3.42 2.96; P 2.26 3.03 2.16; F 3.23 4.02 2.90; F 2.65 1.74 3.00; F 7.21 9.66 2.96; P 8.51 9.27 2.16; F 9.49 10.27 2.90; F 8.90 7.98 2.99; F 5.49 1.70 2.64; P 5.71 0.23 2.10; F 7.17 0.01 2.65; F 4.94 -0.53 3.24"}}, {"copies": 7, "per_nm²": 6.0, "each_further_copy_eV": {"rev-vdW-DF2": 1.92, "r²SCAN+rVV10": 1.34, "optB88-vdW": 1.93, "RPBE": 3.77, "range": "2.43 eV, 108% of their mean size (0.59 eV without RPBE)", "signs": "agree"}, "mean_of_all_copies_eV": {"rev-vdW-DF2": -1.3, "r²SCAN+rVV10": -1.75, "optB88-vdW": -1.32, "RPBE": -0.39}, "in_rev-vdW-DF2": {"copies_by_their_bonds": {"P to 1 Co": 6, "P to 1 Co and 1 Si": 1}, "bonds_to_the_slab_Å": {"P–Co": "2.08 to 2.12", "P–Si": "2.83"}, "to_the_nearest_other_copy_Å": "2.44 to 2.49", "mean_bader_charge_e": -0.05, "work_function_eV": 5.58, "largest_move_of_a_slab_atom_Å": 0.45, "the_last_copy_is_bonded": "P to 1 Co and 1 Si", "the_last_copy's_wavenumbers_cm-1": "133 145 188 206 209 229 383 394 510 799 806 824", "structure_Å": "F 7.01 0.76 2.60; P 5.64 0.12 2.14; F 5.62 -1.04 3.19; F 4.71 1.08 2.95; F 7.43 8.46 3.16; P 8.67 8.62 2.20; F 9.61 9.37 3.22; F 9.25 7.17 2.51; F 1.09 6.41 2.43; P -0.41 6.62 2.03; F -1.04 6.01 3.33; F -0.52 8.14 2.47; F 5.07 7.94 2.56; P 5.10 6.43 2.12; F 3.72 6.01 2.77; F 6.01 5.91 3.28; F 3.91 3.46 2.70; P 2.50 3.07 2.14; F 2.28 1.77 3.00; F 1.67 4.04 3.06; F 8.22 4.92 2.60; P 7.94 3.43 2.18; F 6.39 3.39 2.53; F 8.39 2.78 3.54; F 10.62 3.83 2.46; P 11.04 2.53 1.66; F 10.23 1.52 2.57; F 12.38 2.35 2.46"}}], "denser_layers": "With 8 copies PET-MAD's relaxations left no such layer: a copy rose out of contact with the slab (21 starts); two copies came within bonding distance (11 starts). DFT didn't try that count. Beyond 6 in the cell further copies are unbound against PF3(g) in every method, so those rows are forced packings. A real layer may saturate well before that.", "lower_structures": ["In rev-vdW-DF2, with 7 in the cell, a start in which a copy rose out of contact with the slab ended 1.67 eV a cell lower, so that layer is at best metastable."], "whether_the_methods_agree_on_further_copies": {"margin_eV": 0.05, "on_each_member's_sign": {"agree": 7, "disagree": 0}, "on_each_pair's_order": {"agree": 7, "disagree": 4, "too_close_to_tell": 10}}, "run_times": ["a search for a fragment's layers with the learned potential PET-MAD (132 atoms): 3,594 s on 16 vCPUs (AMD EPYC).", "anneals by molecular dynamics, and relaxations with a learned potential, and not DFT, 7 runs (100 to 124 atoms): 87 to 105 s each on one shared H100.", "relaxations with a learned potential, and not DFT, 7 runs (100 to 124 atoms): 1 to 3 s each on one shared H100.", "rev-vdW-DF2 relaxation of a slab in our DFT code, 28 runs (96 to 124 atoms): 26 to 314 s each on 16 vCPUs (AMD EPYC, Intel Xeon).", "rev-vdW-DF2 single point on a slab in our DFT code, with a search for lower electronic states, 9 runs (96 to 124 atoms): 18 to 913 s each on 16 vCPUs (AMD EPYC).", "r²SCAN+rVV10 single point on a slab in our DFT code, with a search for lower electronic states, 8 runs (96 to 124 atoms): 173 to 342 s each on 16 vCPUs (AMD EPYC, Intel Xeon).", "optB88-vdW single point on a slab in our DFT code, with a search for lower electronic states, 8 runs (96 to 124 atoms): 42 to 123 s each on 16 vCPUs (AMD EPYC).", "RPBE single point on a slab in our DFT code, with a search for lower electronic states, 8 runs (96 to 124 atoms): 36 to 96 s each on 16 vCPUs (AMD EPYC, Intel Xeon).", "rev-vdW-DF2 force constants of an adsorbate by finite differences in our DFT code, 7 runs (100 to 124 atoms): 432 to 717 s each on 16 vCPUs (AMD EPYC)."]}